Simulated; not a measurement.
{"formula": "PbTm2S4", "space_group": "Pnma", "property": "band gap under pressure", "method": {"name": "r²SCAN, from cells of slightly less and more volume with the shape and atoms relaxed, at 0 K", "program": "our DFT code", "known_error": "In our tests of r²SCAN on nine mostly stiff crystals without moments, the gap's dE/d ln V was on average 1.0 eV from the measured one and its dE/dP 7 meV per GPa, though a soft crystal's error per GPa can be many times that; none of those tests used our PAW files with 4f in the core."}, "notes": ["The slopes leave out spin–orbit coupling, which can change them.", "The remaining notes are on the crystal's structure and ground state.", "Tm is calculated as trivalent, with its 4f electrons held in the core, so their moment and levels are left out. Its PAW file is pslibrary's, regenerated with an added f projector that was set by agreement with VASP.", "Tm's empty 4f level may really lie below the conduction band, and narrow the gap.", "The gap in r²SCAN is usually too narrow, unless a real 4f level lies inside it.", "With spin–orbit coupling a gap in r²SCAN is usually too narrow, so it needn't be nearer the real one than the gap without.", "The ground state's values with spin–orbit coupling are our DFT code's without it, plus the changes that VASP finds in r²SCAN, since our DFT code can't add it with our PAW files that hold 4f electrons in the core."], "caution": "Some of these results are doubtful; see the notes after them.", "values": {"gap_slope_with_pressure_meV_per_GPa": null, "gap_slope_with_log_volume_eV": null, "least_direct_gap_slope_with_log_volume_eV": null, "hydrostatic_bulk_modulus_GPa": null}, "structure": {"cell": {"a": 11.952, "b": 3.919, "c": 14.238}, "sites": [["Pb", "4c", 0.2268, 0.25, 0.1634], ["Tm", "4c", 0.0599, 0.25, 0.3903], ["Tm", "4c", 0.0838, 0.25, 0.8997], ["S", "4c", 0.0882, 0.25, 0.576], ["S", "4c", 0.2948, 0.25, 0.832], ["S", "4c", 0.3742, 0.25, 0.5274], ["S", "4c", 0.4806, 0.25, 0.2871]], "relaxed_in": "r²SCAN", "starting_structure": "a calculated one from the Materials Project"}, "ground_state": {"method": "r²SCAN", "program": "our DFT code", "energy_above_hull_meV_per_atom": 0, "band_gap_eV": 2.68, "magnetic_order_without_4f_moments": "none"}, "notes_on_the_results": {"notes": ["Under pressure the structure rearranges, with atoms moving by up to 0.25 Å, so the numbers that follow may be far off, and don't count as results. With 2% less and more volume (steps of 0.02 in ln V), and the shape and atoms relaxed, the pressure changes by +1.29 and −1.21 GPa, which is a bulk modulus of 62.5 GPa. Each 1% of volume changes a by 0.26%, b by 0.29% and c by 0.45%. The r²SCAN gap changes by −144 meV when squeezed and by +14 meV when stretched. Those make no single slope. The squeezed side alone gives a dE/d ln V of 7.21 eV and the stretched side 0.69, and neither counts as a result. The least direct gap changes by −90 meV when squeezed and by +43 meV when stretched. Those make no single slope. The squeezed side alone gives a dE/d ln V of 4.48 eV and the stretched side 2.14, and neither counts as a result.", "Its elastic constants didn't settle whether the structure is mechanically stable, and these results are for it with its symmetry kept.", "The remaining notes are on the crystal's structure and ground state.", "The ground state's band edges weren't searched for again with spin–orbit coupling, so its gap with that may be too wide."]}, "run_times": {"this_property": ["Our DFT code, r²SCAN relaxation in a fixed cell, 8 runs (28 atoms, 56 k-points): from 26 s (3 steps) to 1.9 min (9 steps) on 16 vCPUs, summing to 6.5 min.", "Our DFT code, r²SCAN single point with band energies, 3 runs (28 atoms, bands at 16 k-points): from 9 s to 13 s (both of those: 20 k-points) on 16 vCPUs (AMD EPYC), summing to 32 s.", "Together these used 1.9 vCPU-hours."]}}